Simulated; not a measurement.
{"formula": "KLiTlF5", "space_group": "C2/c", "property": "relaxed structure and formation energy", "method": {"name": "r²SCAN", "program": "our DFT code", "known_error": "On oxides and halides in our tests, it missed measured formation enthalpies by 0.07 eV per atom and volumes by 1% on average. Its competing phases and elements may have used any of our builds. Put on one zero, their energies agreed within 0.13 meV per atom in nine of ten, but about one magnetic run in fifty ended in another state."}, "notes": ["A learned potential took the relaxation's first steps, and DFT finished it. No distortion of lower symmetry was looked for, except any that an order of spins or orbitals brings, so the crystal may be unstable against one.", "The values with spin–orbit coupling rest on a further run, with no atom moved. All the others leave it out. In our tests on six compounds, our DFT code and VASP differed by 0.01 eV per atom on average in the coupling's effect on the formation energy.", "The hull is built from a list of measured and predicted phases of these elements, in the same method. Most of those were relaxed by a learned potential and then loosely by DFT, which in a few left the potential's cell as it was.", "Without spin–orbit coupling, which lowers free atoms of Tl, Pb, Bi and Po, the cohesive energy is too high.", "A label such as F1 counts that element's sites, in the structure's order.", "The formation energy is relative to bcc K, bcc Li, hcp Tl and F₂ molecules.", "Our list of phases has no other structure of this formula, so none was compared.", "The gap of a halide in r²SCAN is typically 25 to 35% too narrow, by our tests."], "values": {"formation_energy_eV_per_atom": -2.569, "energy_above_hull_meV_per_atom": 37, "cohesive_energy_eV_per_atom": 3.68, "band_gap_eV": 3.98, "gap_is_direct": true, "least_direct_gap_eV": 3.98, "density_g_per_cm3": 4.37, "volume_Å3_per_atom": 16.39, "magnetic_order": "none", "formation_energy_with_spin_orbit_eV_per_atom": -2.552, "band_gap_with_spin_orbit_eV": 3.96, "least_direct_gap_with_spin_orbit_eV": 3.96, "dimensions_of_bonding": 3, "is_polar": false, "nearest_neighbours_Å": {"Li–F": 1.88, "Tl–F": 2.15, "K–F": 2.55}, "neighbours": {"K": "7 F (5 at 2.55 to 2.66 and 2 at 3.11 Å) [2 more F at 3.62 Å]", "Li": "4 F (2 at 1.88 and 2 at 1.90 Å) [LiF₄ tetrahedron, angles 101 to 115°]", "Tl": "6 F (2 at 2.15, 2 at 2.16 and 2 at 2.19 Å) [TlF₆ octahedron, angles 86 to 94°]", "F1": "2 Tl at 2.19 Å (135° apart) and 1 K at 2.55 Å", "F2": "1 Li at 1.88 Å, 1 Tl at 2.16 Å and 2 K at 2.66 and 3.11 Å", "F3": "1 Li at 1.90 Å, 1 Tl at 2.15 Å and 1 K at 2.64 Å"}, "shortest_distances_of_other_pairs_Å": {"K–Li": 3.4, "Li–Tl": 3.66, "K–Tl": 3.68}, "lowest_mixture_of_other_formulas": [{"formula": "K2TlF5", "space_group": "Pnma", "share_of_atoms": 0.5, "formation_energy_eV_per_atom": -2.596, "structure_is_from": "Alexandria"}, {"formula": "LiTlF4", "space_group": "I4_1/a", "share_of_atoms": 0.375, "formation_energy_eV_per_atom": -2.429, "structure_is_from": "OQMD"}, {"formula": "LiF", "space_group": "Fm-3m", "share_of_atoms": 0.125, "formation_energy_eV_per_atom": -3.171, "structure_is_from": "the Materials Project"}], "energy_above_that_mixture_meV_per_atom": 37}, "structure": {"cell": {"a": 7.184, "b": 9.841, "c": 8.089, "beta": 113.48}, "sites": [["K", "4e", 0, 0.3445, 0.25], ["Li", "4e", 0, 0.6899, 0.25], ["Tl", "4a", 0, 0, 0], ["F", "4e", 0, 0.085, 0.25], ["F", "8f", 0.1016, 0.1982, 0.6165], ["F", "8f", 0.1904, 0.4325, 0.9113]], "relaxed_in": "r²SCAN", "before_relaxation": {"source": "a calculated one from the Alexandria database", "space_group": "C2/c", "cell": {"a": 7.286, "b": 10.025, "c": 8.243, "beta": 113.39}, "sites": [["K", "4e", 0, 0.343, 0.25], ["Li", "4e", 0, 0.6899, 0.25], ["Tl", "4a", 0, 0, 0], ["F", "4e", 0, 0.084, 0.25], ["F", "8f", 0.1006, 0.1975, 0.6151], ["F", "8f", 0.1901, 0.4345, 0.9103]]}}, "notes_on_the_results": {"notes": ["Through its 4 F, Li shares corners with 4 Tl. Through its 6 F, Tl shares corners with 4 Li and 2 Tl (Tl–F–Tl 135°). That count leaves out K.", "No moments survive from a start with parallel spins.", "The band gap is direct, at Γ."]}, "run_times": {"relaxation_and_ground_state": ["The learned potential PET-MAD, first guess at the structure, which DFT may not use (16 atoms): 11 s on 4 vCPUs (AMD EPYC).", "Our DFT code, r²SCAN single point, 2 runs (16 atoms): 14 s (24 k-points) and 21 s (45 k-points, spin-polarised) on 4 vCPUs (Intel Xeon).", "Our DFT code, r²SCAN single point (16 atoms, 180 k-points): 4 s on 16 vCPUs (AMD EPYC).", "Our DFT code, r²SCAN relaxation (16 atoms, 45 k-points, 6 steps): 8 s on 16 vCPUs (Intel Xeon).", "Our DFT code, r²SCAN single point with band energies (16 atoms, 45 k-points, bands at 108 k-points): 12 s on 16 vCPUs (Intel Xeon).", "Our DFT code, r²SCAN single point with band energies (16 atoms, 45 k-points, bands at 30 k-points): 15 s on 4 vCPUs (Intel Xeon).", "Our DFT code, r²SCAN+SOC single point with band energies (16 atoms, 24 k-points, bands at 11 k-points): 5 s on 16 vCPUs (AMD EPYC).", "Together these used 12 vCPU-minutes."]}}